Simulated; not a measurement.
{"formula": "RuI3Cl", "space_group": "Cmcm", "property": "band gap", "method": {"name": "HSE06, without phonons or spin–orbit coupling", "program": "dft", "known_error": "In our one test on a magnet of a 4d or 5d metal HSE06's gap was about 2 eV wider than the measured one, and in 44 magnetic insulators of 3d metals it missed by 0.7 eV on average."}, "notes": ["Whether the gap is direct is judged in the zone of the magnetic cell, which is twice as large as the crystal's primitive cell and folds its bands.", "Spin–orbit coupling, which is left out, may change this gap.", "The remaining notes are on the crystal's structure and ground state.", "The magnetic orders were compared without spin–orbit coupling, which is strong on Ru, and can change which is lowest.", "r²SCAN+rVV10 can choose the wrong magnetic order, or give one to a crystal that really has none."], "caution": "The crystal's structure or ground state is in some doubt; see the notes after the results.", "structure": {"cell": {"a": 9.416, "b": 8.374, "c": 7.921}, "sites": [["Ru", "4c", 0, 0.0111, 0.25], ["I", "4c", 0, 0.3189, 0.25], ["I", "8e", 0.195, 0, 0], ["Cl", "4c", 0, 0.7307, 0.25]], "relaxed_in": "r²SCAN+rVV10", "starting_structure": "a calculated one from the Alexandria database"}, "values": {"band_gap_eV": 0.78, "gap_type": "indirect", "least_direct_gap_eV": 1.06, "band_gap_with_spin_orbit_eV": null}, "ground_state": {"method": "r²SCAN+rVV10", "program": "dft", "energy_above_hull_meV_per_atom": 28, "band_gap_eV": 0.22, "band_gap_with_spin_orbit_eV": 0.18, "magnetic_order": "antiferromagnetic"}, "notes_on_the_results": {"notes": ["HSE06 with spin–orbit coupling isn't set up here for magnets. The change that the coupling makes in r²SCAN+rVV10 would leave a gap of 0.73 eV, but what it does to this partly filled shell there needn't hold in HSE06.", "The remaining notes are on the crystal's structure and ground state.", "The ground state's band edges weren't searched for again with spin–orbit coupling, so its gap with that may be too wide."]}, "run_times": {"this_property": ["HSE06 single point with band energies, 2 runs (20 atoms, 3×3×3 k-mesh, bands at 10 k-points, spin-polarised): 79 s to 2.4 min each on 32 vCPUs (Intel Xeon).", "PBEsol+U single point, 6 runs (20 atoms, 4 k-points, spin-polarised): 13 to 24 s each on 4 vCPUs (Intel Xeon), summing to 1.8 min.", "PBEsol+U search for the lowest filling of the orbitals (20 atoms, 4 k-points, spin-polarised, light settings): 20 min on 4 vCPUs (Intel Xeon).", "Together these used 3.5 vCPU-hours."]}}